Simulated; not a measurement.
{"formula": "La3IrPt", "space_group": "C2/m", "property": "Bader charges", "method": {"name": "r²SCAN, with Bader's analysis of the density", "program": "our DFT code", "known_error": "In our tests on over 100 crystals, our DFT code's and VASP's mean charges of an element differed by 0.01 e in the median, and by about 0.3 e at most, in perchlorates, where our DFT code's match a calculation with all the electrons."}, "notes": ["Sites are numbered by element in the order of the structure's list, and are given only where an element's atoms differ by 0.05 e or more.", "A Bader charge is not an oxidation state: in a salt it's usually smaller, and in an alloy it also counts how the atoms share the space.", "Our own script averages the atoms' charges, and gives any maximum of the density on a bond between two like atoms of a non-metal or metalloid to those atoms.", "Electrons between the atoms, as in an electride, count as an atom's unless the density has a maximum there.", "The values leave out spin–orbit coupling."], "structure": {"cell": {"a": 15.131, "b": 4.34, "c": 9.866, "beta": 106.38}, "sites": [["La", "4i", 0.0307, 0, 0.3034], ["La", "4i", 0.3059, 0, 0.3656], ["La", "4i", 0.3552, 0, 0.9978], ["Ir", "4i", 0.1632, 0, 0.8146], ["Pt", "4i", 0.3383, 0, 0.6846]], "relaxed_in": "r²SCAN", "starting_structure": "a calculated one from the Alexandria database"}, "values": {"mean_charges_e": {"La": 1.27, "Ir": -1.98, "Pt": -1.84}, "charges_of_unlike_sites_e": {"La1": 1.15, "La2": 1.39, "La3": 1.28}, "mean_basin_volumes_Å3": {"La": 28.1, "Ir": 35.0, "Pt": 36.0}}, "ground_state": {"method": "r²SCAN", "program": "our DFT code", "energy_above_hull_meV_per_atom": 28, "magnetic_order": "none"}, "run_times": {"this_property": ["Our DFT code, r²SCAN single point with Bader charges (10 atoms, 288 k-points): 20 s on 16 vCPUs (AMD EPYC)."]}}